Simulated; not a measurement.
{"formula": "Cu2Al2TeS3", "space_group": "C2", "property": "dielectric response", "method": {"name": "r²SCAN perturbation theory, at 0 K", "program": "dft"}, "notes": ["Our six compounds of Cu had electronic permittivities 15 to 38% too high.", "The indices and the reflectance, at normal incidence, hold well below the gap and above the vibrations, and the polarisability is by Clausius and Mossotti's relation. A single permittivity is a mean over directions, and the single index and the reflectance follow from the mean electronic permittivity. The principal indices are listed lowest first, and the birefringence is their spread.", "Tensors have x along a and y in the plane of a and b, and a Born tensor is that of the atom at its site's listed position, with a row for each direction of the field. An element's sites are numbered in the structure's order.", "The listed frequencies are harmonic, at Γ and transverse, with each degenerate set given once. Stability away from Γ wasn't calculated.", "The static permittivity is for a cell that keeps its shape, so it leaves out any part from a piezoelectric strain.", "The values leave out spin–orbit coupling.", "The remaining notes are on the crystal's structure and ground state.", "r²SCAN puts Cu's and Ag's filled d levels too high, so such a compound's gap is typically 0.6 to 1.1 eV too narrow, and can close."], "caution": "Some of these results are doubtful; see the notes after them.", "values": {"static_permittivity": 8.79, "electronic_permittivity": 6.75, "ionic_permittivity": 2.04, "refractive_index": 2.6, "principal_refractive_indices": [2.592, 2.596, 2.606], "birefringence": 0.014, "reflectance_below_the_gap": 0.197, "electronic_polarisability_Å3_per_formula_unit": 25.5, "static_permittivity_tensor": [[8.76, 0, 0.26], [0, 8.74, 0], [0.26, 0, 8.88]], "electronic_permittivity_tensor": [[6.73, 0, 0.02], [0, 6.74, 0], [0.02, 0, 6.78]], "born_charges_e": [{"site": "Cu", "mean": 0.7, "tensor": [[0.69, -0.08, -0.02], [0.03, 0.73, -0.13], [0.02, 0.01, 0.69]]}, {"site": "Al", "mean": 2.67, "tensor": [[2.69, 0.01, 0.03], [0.03, 2.65, 0.02], [0.03, 0.07, 2.66]]}, {"site": "Te", "mean": -1.18, "tensor": [[-0.86, 0, -0.28], [0, -1.06, 0], [-0.32, 0, -1.63]]}, {"site": "S1", "mean": -1.87, "tensor": [[-2.48, 0, 0.4], [0, -1.75, 0], [0.37, 0, -1.38]]}, {"site": "S2", "mean": -1.84, "tensor": [[-1.71, 0.54, -0.06], [0.6, -1.98, 0.24], [-0.08, 0.32, -1.84]]}], "infrared_active_frequencies_cm-1": [73, 76, 97, 101, 124, 141, 164, 173, 188, 232, 250, 259, 268, 279, 292, 365, 373, 406, 408, 423, 426], "permittivity_that_each_adds": [0.0, 0.0, 0.01, 0.0, 0.01, 0.04, 0.0, 0.06, 0.03, 0.01, 0.09, 0.15, 0.03, 0.01, 0.15, 0.08, 0.27, 0.21, 0.33, 0.11, 0.44], "other_optical_frequencies_cm-1": [], "highest_polar_longitudinal_frequency_cm-1": 469}, "structure": {"cell": {"a": 12.073, "b": 5.477, "c": 5.485, "beta": 116.09}, "sites": [["Cu", "4c", 0.1373, 0, 0.8612], ["Al", "4c", 0.1321, 0.5441, 0.4006], ["Te", "2a", 0, 0.2658, 0], ["S", "2b", 0, 0.7727, 0.5], ["S", "4c", 0.25, 0.2785, 0.7402]], "relaxed_in": "r²SCAN", "starting_structure": "a calculated one from the Open Quantum Materials Database"}, "ground_state": {"method": "r²SCAN", "program": "dft", "energy_above_hull_meV_per_atom": 46, "magnetic_order": "none"}, "notes_on_the_results": {"notes": ["The k-mesh may be coarse for the vibrations. It wasn't refined further, since a small error in their forces would change the static permittivity by under 4%.", "Of the 2.04 that the ions add to the mean permittivity, 0.44 comes from the vibration at 426 cm⁻¹ (kinetic energy 51% S and 49% Al), 0.33 from that at 408 cm⁻¹ (51% Al and 49% S) and 0.27 from that at 373 cm⁻¹ (61% S and 37% Al). The lowest vibration that adds 0.1 or more is at 259 cm⁻¹ (80% S and 14% Cu), and adds 0.15. The polar vibrations' mean frequency, weighted by what each adds and taken over inverse squares, is 332 cm⁻¹. That leaves out those under 173 cm⁻¹, which together add only 0.07.", "The lowest optical vibration's kinetic energy is 69% Cu, 13% Te and 13% S, and the highest one's 51% S and 49% Al."], "on_the_method": {"known_error": "In our tests against measurements, in r²SCAN, electronic permittivities over 5, in transition metals' compounds, were typically 16% too high (12 crystals), and static ones under 20 in those compounds were 13% off (10, mostly measured at room temperature)."}}, "run_times": {"this_property": ["r²SCAN DFPT Γ-point phonons, permittivity and Born charges with their ground state (8 atoms, 96 k-points, further k-points of its own for the field's response): 49 s on 16 vCPUs (AMD EPYC)."]}}